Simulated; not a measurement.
{"formula": "SrY2Si2S8", "space_group": "Cc", "property": "relaxed structure and formation energy", "method": {"name": "r²SCAN", "program": "dft", "known_error": "On compounds other than oxides and halides in our tests, it missed measured formation enthalpies by 0.06 eV per atom and volumes by 1.6% on average. Its competing phases and elements may have used any of our builds. Put on one zero, their energies agreed within 0.13 meV per atom in nine of ten, but about one magnetic run in fifty ended in another state."}, "notes": ["A learned potential took the relaxation's first steps, and DFT finished it. No distortion of lower symmetry was looked for, except any that an order of spins or orbitals brings, so the crystal may be unstable against one.", "The hull is built from a list of measured and predicted phases of these elements, in the same method. Most of those were relaxed by a learned potential and then loosely by DFT, which in a few left the potential's cell as it was.", "In our tests the cohesive energies of 22 transition metals missed by 0.4 eV per atom on average, and a compound carries its elements' errors in proportion.", "A label such as Y1 counts that element's sites, in the structure's order.", "Our list of phases has no other structure of this formula, so none was compared.", "The gap in r²SCAN is typically 20 to 30% too narrow, by our tests."], "values": {"formation_energy_eV_per_atom": -1.693, "energy_above_hull_meV_per_atom": 0, "cohesive_energy_eV_per_atom": 5.0, "band_gap_eV": 3.19, "gap_is_direct": false, "least_direct_gap_eV": 3.2, "density_g_per_cm3": 3.2, "volume_Å3_per_atom": 23.11, "magnetic_order": "none", "dimensions_of_bonding": 3, "is_polar": true, "nearest_neighbours_Å": {"Si–S": 2.1, "Y–S": 2.72, "Sr–S": 2.92}, "neighbours": {"Sr": "8 S (6 at 2.92 to 3.13 and 2 at 3.53 to 3.70 Å) and 3 Si (2 at 3.66 and 1 at 3.76 Å) [1 more S at 4.00 Å]", "Y1": "8 S (6 at 2.72 to 2.92 and 2 at 3.30 to 3.50 Å)", "Y2": "8 S at 2.79 to 3.11 Å", "Si1 and Si2": "4 S at 2.10 to 2.14 Å [SiS₄ tetrahedron, angles 104 to 118°]", "S1, S7 and S8": "1 Si at 2.13 to 2.14 Å, 2 Y at 2.81 to 3.11 Å and 1 Sr at 3.10 to 3.13 Å", "S2 and S6": "1 Si at 2.11 Å, 2 Y at 2.72 to 2.85 Å and 1 Sr at 3.53 to 3.70 Å", "S3": "1 Si at 2.11 Å, 1 Y at 2.91 Å and 2 Sr at 2.94 and 3.06 Å", "S4": "1 Si at 2.10 Å, 2 Y at 2.79 and 3.50 Å and 1 Sr at 2.92 Å", "S5": "1 Si at 2.13 Å and 3 Y (1 at 2.84, 1 at 2.88 and 1 at 3.30 Å)"}, "shortest_distances_of_other_pairs_Å": {"Y–Si": 3.54}, "lowest_mixture_of_other_formulas": [{"formula": "Y4Si3S12", "space_group": "P2_1/c", "share_of_atoms": 0.731, "formation_energy_eV_per_atom": -1.633, "structure_is_by_analogy": true}, {"formula": "Sr2SiS4", "space_group": "P2_1/m", "share_of_atoms": 0.269, "formation_energy_eV_per_atom": -1.819, "structure_is_from": "the Materials Project"}], "energy_above_that_mixture_meV_per_atom": -9}, "structure": {"cell": {"a": 15.244, "b": 9.079, "c": 10.101, "beta": 120.72}, "sites": [["Sr", "4a", 0, 0.0708, 0], ["Y", "4a", 0.1712, 0.4282, 0.4868], ["Y", "4a", 0.3264, 0.0986, 0.9985], ["Si", "4a", 0.0877, 0.2689, 0.7254], ["Si", "4a", 0.2572, 0.2358, 0.2692], ["S", "4a", 0.0019, 0.2708, 0.4801], ["S", "4a", 0.0067, 0.4047, 0.7957], ["S", "4a", 0.1062, 0.0594, 0.8255], ["S", "4a", 0.1115, 0.3221, 0.1937], ["S", "4a", 0.2369, 0.3472, 0.7951], ["S", "4a", 0.2665, 0.0166, 0.2068], ["S", "4a", 0.3235, 0.3634, 0.1637], ["S", "4a", 0.3341, 0.2437, 0.5143]], "relaxed_in": "r²SCAN", "before_relaxation": {"source": "a guess, made by putting other elements into another crystal's structure, and relaxing or resizing it with learned potentials", "space_group": "Cc", "cell": {"a": 15.232, "b": 9.066, "c": 9.985, "beta": 119.79}, "sites": [["Sr", "4a", 0, 0.0782, 0], ["Y", "4a", 0.1684, 0.4378, 0.4874], ["Y", "4a", 0.3257, 0.0992, 0.9959], ["Si", "4a", 0.084, 0.2621, 0.7223], ["Si", "4a", 0.2569, 0.2401, 0.2687], ["S", "4a", 0.0003, 0.2679, 0.4767], ["S", "4a", 0.003, 0.3988, 0.795], ["S", "4a", 0.1043, 0.0518, 0.8229], ["S", "4a", 0.1121, 0.3314, 0.1898], ["S", "4a", 0.2325, 0.3438, 0.7939], ["S", "4a", 0.2634, 0.02, 0.2028], ["S", "4a", 0.3263, 0.3677, 0.1657], ["S", "4a", 0.3304, 0.2456, 0.5138]]}}, "notes_on_the_results": {"notes": ["Through its 8 S, Sr shares edges with 4 Y and 4 Si, and corners with 2 Sr and 6 Y. Through its 8 S, Y1 shares edges with 1 Sr, 3 Y and 4 Si, and corners with 4 Sr and 4 Y. Through its 8 S, Y2 shares edges with 3 Sr, 1 Y and 4 Si, and corners with 2 Sr and 6 Y. Through its 4 S, each Si shares edges with 2 Sr and 4 Y.", "The formation energy is relative to fcc Sr (ferromagnetic in r²SCAN, unlike the real metal; the moments lower that metal by about 8 meV per Sr atom), hcp Y (ferromagnetic in r²SCAN, unlike the real metal; the moments lower that metal by about 40 meV per Y atom), diamond Si and orthorhombic S₈.", "The relaxed crystal is itself among the listed phases, one built by analogy with a form of PbNd₂Si₂S₈.", "No moments survive from a start with parallel spins.", "The band gap is indirect, from the zone-boundary point k = (0.5, 0.5, 0) to a point near k = (0.3, 0.39, −0.3). At their nearest, the two edges' k-points lie 0.29 Å⁻¹ apart. The least direct gap lies at a point near k = (0.37, 0.42, −0.14). Here k is in the reciprocal axes of the conventional cell."]}, "run_times": {"relaxation_and_ground_state": ["The learned potential PET-MAD, first guess at the structure, which DFT may not use (26 atoms): 17 s on 4 vCPUs (AMD EPYC).", "r²SCAN single point, 2 runs (26 atoms): 14 s (16 k-points, spin-polarised) and 16 s (72 k-points) on 16 vCPUs (AMD EPYC).", "r²SCAN relaxation (26 atoms, 16 k-points, 7 steps): 21 s on 16 vCPUs (AMD EPYC).", "r²SCAN single point with band energies, 3 runs (26 atoms, 16 k-points): from 27 s (bands at 44 k-points) to 31 s (bands at 51 k-points) on 16 vCPUs (AMD EPYC), summing to 89 s.", "Together these used 38 vCPU-minutes."]}}